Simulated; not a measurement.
{"formula": "C18H24N4O8S2", "space_group": "P-1", "property": "orbital make-up of the electronic states", "method": {"name": "r²SCAN+rVV10, with Löwdin's projections of the states", "program": "our DFT code", "known_error": "In our tests on 61 crystals, our DFT code and VASP agreed within 0.05 eV on a centre and 1 point on a share nine times in ten, but another choice of orbitals often changes a share by 10 to 60% of itself, and typically moves a centre by 0.1 eV, or by 0.3 for an early metal's d and 0.7 for a metal's p."}, "notes": ["Our DFT code projects the states on free atoms' orbitals, made orthogonal by Löwdin's method, and our own script averages over energy, so counts and shares are approximate.", "A shell's centre is the mean energy of the middle 80% of its filled states, over all its element's atoms, and its marks are the means around their 10% and 90% points. Its count includes its share of the bonds, so a formally empty shell has one too.", "Energies are from the valence-band top, and states are counted down to −12 eV. A shell may have gaps between its marks, so its centre is a mean and needn't be a level. Weight in a distant band can pull a mark far out, and the centre too.", "The shares of the highest filled and the lowest empty state are means over any states that are degenerate with them. Those within 0.3 eV can differ, since a flatter band nearby can outweigh that state.", "The rest of the states lies in shells that aren't named, such as most elements' outer s, or in no orbital, as between the atoms.", "The remaining notes are on the crystal's structure and ground state.", "In a crystal of molecules, the gap in r²SCAN+rVV10 was typically 35 to 45% narrower than by G₀W₀ in our tests."], "caution": "Some of these results are doubtful; see the notes after them.", "values": {"filled_shells": {"C 2p": {"electrons_per_atom": 2.8, "centre_eV": -4.73, "lower_mark_eV": -9.3, "upper_mark_eV": -0.8}, "H 1s": {"electrons_per_atom": 0.6, "centre_eV": -6.12, "lower_mark_eV": -10.2, "upper_mark_eV": -3.6}, "O 2p": {"electrons_per_atom": 4.9, "centre_eV": -3.26, "lower_mark_eV": -7.2, "upper_mark_eV": -1.1}, "N 2p": {"electrons_per_atom": 3.6, "centre_eV": -6.39, "lower_mark_eV": -11.1, "upper_mark_eV": -2.4}, "S 3p": {"electrons_per_atom": 1.5, "centre_eV": -6.7, "lower_mark_eV": -10.5, "upper_mark_eV": -4.2}}, "shares_within_0.3_eV_of_the_valence_band_top_percent": {"C 2p": 89, "O 2p": 9, "N 2p": 1, "the rest": 1}, "shares_within_0.3_eV_of_the_conduction_band_bottom_percent": {"C 2p": 92, "O 2p": 3, "S 3p": 1, "the rest": 4}, "shares_of_the_highest_filled_state_percent": {"C 2p": 89, "O 2p": 8, "N 2p": 2, "the rest": 1}, "shares_of_the_lowest_empty_state_percent": {"C 2p": 91, "O 2p": 3, "S 3p": 1, "the rest": 4}}, "structure": {"cell": {"a": 7.294, "b": 7.917, "c": 9.672, "alpha": 75.25, "beta": 75.66, "gamma": 82.45}, "sites": [["C", "2i", 0.0517, 0.4413, 0.4559], ["C", "2i", 0.0453, 0.7394, 0.1135], ["C", "2i", 0.0372, 0.7049, 0.5498], ["C", "2i", 0.1046, 0.3817, 0.8547], ["C", "2i", 0.1961, 0.9656, 0.1131], ["C", "2i", 0.2402, 0.4792, 0.3767], ["C", "2i", 0.22, 0.7342, 0.474], ["C", "2i", 0.3133, 0.8719, 0.022], ["C", "2i", 0.3225, 0.621, 0.3865], ["H", "2i", 0.0404, 0.2061, 0.3841], ["H", "2i", 0.0918, 0.0848, 0.7597], ["H", "2i", 0.042, 0.5156, 0.8462], ["H", "2i", 0.1846, 0.3496, 0.9408], ["H", "2i", 0.2032, 0.3727, 0.7517], ["H", "2i", 0.2152, 0.0833, 0.1434], ["H", "2i", 0.2752, 0.6397, 0.9664], ["H", "2i", 0.3246, 0.1201, 0.5482], ["H", "2i", 0.2863, 0.846, 0.4799], ["H", "2i", 0.4015, 0.9792, 0.6668], ["H", "2i", 0.4552, 0.8887, -0.0432], ["H", "2i", 0.4658, 0.6462, 0.3253], ["O", "2i", 0.2669, 0.344, 0.1515], ["O", "2i", 0.3043, 0.0757, 0.6543], ["O", "2i", 0.394, 0.1681, 0.355], ["O", "2i", 0.443, 0.5786, 0.8043], ["N", "2i", 0.0313, 0.881, 0.1676], ["N", "2i", 0.2169, 0.7332, 0.024], ["S", "2i", 0.3754, 0.345, 0.2594]], "relaxed_in": "r²SCAN+rVV10", "starting_structure": "a measured one from the Crystallography Open Database"}, "ground_state": {"method": "r²SCAN+rVV10", "program": "our DFT code", "energy_above_hull_meV_per_atom": 163, "magnetic_order": "none"}, "notes_on_the_results": {"notes": ["What a shell has below the lowest energy that is counted, as in the 2s bands of N, O and F, is left out, so its count can be short. That limit may run through a band here, so the marks and centres of H 1s, N 2p and S 3p may depend on it."]}, "run_times": {"this_property": ["Our DFT code, r²SCAN+rVV10 single point with density of states (56 atoms, 48 k-points, 384-point k-mesh for the density of states): 2.0 min on 16 vCPUs (AMD EPYC)."]}}